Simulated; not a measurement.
{"formula": "Cu2Ga2SeS3", "space_group": "C2", "property": "point defect", "of": {"defect": "Cr on Cu's site"}, "method": {"name": "DD-RSH-CAM supercell at one k-point, with the atoms held where r²SCAN left them after a search in PBEsol, and corrected for its size", "program": "Our DFT code for the hybrid's energies, with VASP 6.6.1 for the search and the defect's orbitals, our DFT code for the band gap and the permittivities, and pydefect 0.10.1 for the correction", "known_error": "Only four levels of V to Ni in semiconductors were checked, which were 0.5 eV from measured ones on average and up to 1.2. Those checks against measurement, and any on this hybrid's levels in the notes, took its energies from VASP, and weren't repeated with our DFT code's, which are used here."}, "notes": ["Charges from +3 to −3 were calculated, in a supercell of 48 atoms whose images lie 10.0 Å apart. There, at one mean-value k-point, away from Γ, VASP relaxed 39 defect structures with PBEsol, and then, with r²SCAN, the best at each charge that the defect held. A relaxation stops, often at its first step in the second functional, once it is predicted to gain under 4 meV more in the first or 8 meV in the second, and that gain is counted. One that runs out of steps may have up to 50 meV left. The size correction (after Kumagai and Oba) uses a static permittivity of 9.9 to 10.7 by axis.", "Where Cr has a partly filled d or f shell, its levels are less sure, since its structures and spins come from semilocal functionals, and a hybrid too can misplace such a shell.", "Only the nearest neighbours are listed, so longer bonds may be left out.", "The remaining notes are on the crystal's structure and ground state.", "r²SCAN puts Cu's and Ag's filled d levels too high, so such a compound's gap is typically 0.6 to 1.1 eV too narrow, and can close."], "structure": {"cell": {"a": 11.926, "b": 5.38, "c": 5.397, "beta": 116.67}, "sites": [["Cu", "4c", 0.1324, 0, 0.8679], ["Ga", "4c", 0.1267, 0.4804, 0.3825], ["Se", "2a", 0, 0.7444, 0], ["S", "2b", 0, 0.2353, 0.5], ["S", "4c", 0.2498, 0.2355, 0.2522]], "relaxed_in": "r²SCAN", "starting_structure": "a calculated one from the Open Quantum Materials Database"}, "values": {"host_band_gap_eV": 2.52, "stable_charges": [1, 0], "transition_levels": [{"charges": "+1/0", "above_valence_band_eV": 1.52, "below_conduction_band_eV": 1.0}]}, "ground_state": {"method": "r²SCAN", "program": "our DFT code", "energy_above_hull_meV_per_atom": 5, "magnetic_order": "none"}, "notes_on_the_results": {"notes": ["VASP then ran DD-RSH-CAM on six of the defect's structures and on the perfect cell, with the atoms held. Those are the states that were stable in r²SCAN or might become so, with any other spin that lay lowest in PBEsol but that neither of the two could hold, and the hybrid hasn't tested any other charge. The valence-band top is the perfect cell's highest level, moved by r²SCAN's step from its k-point to the true top, and the gap of 2.5 eV is DD-RSH-CAM's by our DFT code. DD-RSH-CAM's share of exact exchange falls from 100% at short range to 13% at long range, which is the inverse of the crystal's electronic permittivity, and is half way between at 0.4 Å. In our tests DD-RSH-CAM gives Cu₂O its measured gap, but makes those of CuCl, CuBr and CuI 0.5 to 0.8 eV too wide. Our DFT code then ran each of VASP's DD-RSH-CAM supercells again, with its own PAW files, starting from VASP's spins, and sought no other spin. The hybrid's energies and forces, the potentials for its size corrections and the perfect cell's levels are all our DFT code's. VASP's runs give only the shapes and heights of the defect's orbitals, which decide whether a state counts, and the atoms' shares of the spin.", "As the Fermi level rises through the gap, the defect's charge goes from +1 to 0. (+1/0) lies 1.52 eV above the valence-band top and 1.00 eV below the conduction-band bottom. No negative state was found to be stable in the gap.", "Counting from the valence-band top, the study from r²SCAN's energies, in HSE06's gap of 1.9 eV, has (+1/0) at 0.93 eV. That puts (+1/0) 1.01 eV below HSE06's conduction-band bottom.", "At a charge of +1, with four unpaired electrons and 96% of the atoms' spin on one Cr, it has 3 S at 2.35 to 2.41 Å and 1 Se at 2.52 Å, where Cu had 3 S at 2.29 Å and 1 Se at 2.43 Å. At a charge of 0, with five unpaired electrons and 93% of the atoms' spin on one Cr, it has 3 S at 2.39 Å and 1 Se at 2.55 Å, where Cu had 3 S at 2.29 Å and 1 Se at 2.43 Å.", "In DD-RSH-CAM some of the charge is in a band at a charge of +2 and −1, so those are left out."]}, "run_times": {"this_property": ["Our DFT code, r²SCAN DFPT permittivity and Born charges with their ground state (8 atoms, 128 k-points, 432-point k-mesh for the density and further k-points of its own for the field's response): 3.0 min on 16 vCPUs (Intel Xeon).", "Our DFT code, RPA@r²SCAN dielectric matrix at one q-point with its ground state (8 atoms, 4 k-points, 645 empty bands, 150 eV screening cutoff): 11 s on 16 vCPUs (AMD EPYC).", "Our DFT code, DD-RSH-CAM single point (8 atoms, 5×5×5 k-mesh): 1.8 min on 16 vCPUs (AMD EPYC).", "Our DFT code, r²SCAN single point (8 atoms, 60 k-points): 6 s on 4 vCPUs (AMD EPYC).", "Our DFT code, HSE06 single point (8 atoms, 5×5×5 k-mesh): 72 s on 16 vCPUs (AMD EPYC).", "Our DFT code, r²SCAN single point with band energies (8 atoms, 128 k-points, bands at 4 k-points): 9 s on 4 vCPUs (AMD EPYC).", "Our DFT code, r²SCAN DFPT Γ-point phonons, permittivity and Born charges with their ground state (8 atoms, 128 k-points, 432-point k-mesh for the density and further k-points of its own for the field's response): 2.0 min on 16 vCPUs (AMD EPYC).", "pydefect, finite-size charge corrections, 52 runs: 2 to 4 s each on 4 vCPUs (AMD EPYC), summing to 2.0 min.", "Our DFT code, DD-RSH-CAM single point of a supercell, 7 runs (48 atoms, 1 k-point): from 3.0 min to 31 min (both of those: spin-polarised) on 4 vCPUs (Intel Xeon), summing to 78 min.", "Its runs, timed or not, include those on the perfect crystal, and the semilocal search for the defect's structures."]}}